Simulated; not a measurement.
{"material": "BaZr₀.₇₅Sn₀.₂₅O₃/YLuO₃ on BaZr₀.₇₅Sn₀.₂₅O₃(001)", "family": "junctions of perovskite oxides", "design": {"substrate": "BaZr0.75Sn0.25O3", "face": "001", "first": "BaZr0.75Sn0.25O3", "second": "YLuO3"}, "junction": "BaZr₀.₇₅Sn₀.₂₅O₃/YLuO₃ on BaZr₀.₇₅Sn₀.₂₅O₃(001)", "structure": "perovskite", "substrate": "BaZr₀.₇₅Sn₀.₂₅O₃", "face": "(001)", "method": {"program": "dft", "version": "0.2.0 for most permittivities and relaxations of superlattices", "settings": "PAW at 520 eV. Each layer is relaxed in r²SCAN as a strained bulk crystal. Its band edges are those of a dielectric-dependent hybrid, which is PBE0 with its share of exact exchange set once to the inverse of the layer's electronic permittivity in r²SCAN. r²SCAN adds the shifts from a finer k-mesh and from spin–orbit coupling. The potentials at the atoms of an r²SCAN superlattice line up the two layers, whose middles are held while the interfaces relax, and the barriers are the mean of its two interfaces'."}, "check_against_measurements": {"summary": "The barrier for holes was compared with five measured junctions (Schafranek et al., 2011; Treske et al., 2015; Baniecki et al., 2017; Kim et al., 2019; Hoffmann et al., 2026), which are too few for a verdict. Two of the five are photoemission values that their authors think 0.3 and 0.4 eV too small, and two more junctions were left out since laboratories disagree. Its mean error was 0.58 eV in a value, more than the measured values' mean size of 0.34 eV, and 0.43 eV in a change between two junctions, which beats predicting no change (0.73 eV) only through one of the five. Two barriers calculated as 1.1 eV were measured as 0.16 and 0.30 eV, and one calculated as −0.54 eV as 0.15 eV. HSE06, which hadn't been chosen beforehand, did better on the same five, with 0.37 eV in a value and 0.16 eV in a change. The barrier for electrons did worse than predicting no change, with a mean error of 1.2 eV on six junctions, whose values were derived from valence offsets and gaps, or from tunnelling fits that their authors call underestimates (Kim et al., 2017 and 2019; Cho et al., 2021). Alloys and the gaps are unchecked.", "properties": {"barrier for holes": {"bar": "missed, with too few cases, an error in a change of 0.43 eV, against a bar of 0.35 and 0.73 for predicting no change, and an error in a value of 0.58 eV, against a bar of 0.17", "least_change_taken_as_resolved": "0.75 eV"}}, "failed": {"barrier for electrons": "an error in a change of 0.83 eV, against a bar of 0.13 and 0.27 for predicting no change"}}, "warnings": "An alloy is one small ordered cell, the interfaces are undoped, and the atoms don't vibrate. Whether a layer could be grown, or would relax its strain, separate or take another structure, is untested. Each bulk layer keeps a centre of inversion, so a ferroelectric is calculated unpolarised. The superlattice's free planes can polarise. In five junctions with a titanate, barring their moves in the plane changed the r²SCAN line-up by up to 0.05 eV. Relaxed in the DFT code's r²SCAN, eleven alloys' lattice constants lay from 0.1% below to 0.8% above the interpolated ones, so an alloy's strains can be out by that much. Two B cations in equal amounts are in rock-salt order, whose gap may be far from a random alloy's. The layers share an AO plane at one interface and a BO₂ plane at the other, and the barriers are the mean of the two. Those planes leave no charge even where the cations' valences differ, so any electron gas is left out.", "definitions": "The barrier for electrons is the second layer's conduction edge less the first's, and that for holes is the first's valence edge less the second's. Of the four methods, the last is the result, and the only one that the check against measurements speaks of. The substrate only sets the lattice in the plane. Strain is positive under tension, against a lattice that in an alloy is interpolated linearly between calculated ones.", "barriers_from_the_first_layer_into_the_second_eV": {"r²SCAN": {"electrons": 1.338, "holes": -0.803}, "HSE06": {"electrons": 1.258, "holes": -0.67}, "dielectric-dependent hybrid": {"electrons": 1.276, "holes": -0.593}, "that hybrid with spin–orbit coupling": {"electrons": 1.278, "holes": -0.694}}, "calculated_alignment": "staggered (type II)", "layers": [{"material": "BaZr₀.₇₅Sn₀.₂₅O₃", "is_an_ordered_model_of_an_alloy": true, "strains_along_the_cell_vectors_in_the_plane_percent": [0.0, 0.0], "principal_strains_in_the_plane_percent": [0.0, 0.0], "strain_along_the_growth_percent": -0.03, "mean_bonds_A": {"Zr–O": 2.098, "Sn–O": 2.079}, "mean_B_O_B_angles_degrees": {"in the plane": 179.9, "across the plane": 180.0}, "electronic_permittivity_r2scan": 4.38, "share_of_exact_exchange": 0.228, "orbitals_of_the_edges_r2scan": {"valence": {"O 2p": 1.0}, "conduction": {"Zr 4d": 0.997}}, "gap_eV": {"r²SCAN": 3.907, "HSE06": 4.887, "dielectric-dependent hybrid": 5.438, "that hybrid with spin–orbit coupling": 5.434}, "structure_before_relaxing_A": {"symbols": ["O", "O", "O", "O", "O", "O", "O", "O", "O", "O", "O", "O", "Zr", "Zr", "Zr", "Sn", "Ba", "Ba", "Ba", "Ba"], "cell": [[5.921, 0.0, 0.0], [0.0, 5.921, 0.0], [0.0, 0.0, 8.373]], "positions": [[1.332225, 1.628275, -0.209339], [4.292725, 1.332225, 0.209339], [1.628275, 4.588775, -0.209339], [4.588775, 4.292725, 0.209339], [0.29603, 0.0, 2.09325], [2.66447, 2.9605, 2.09325], [1.332225, 1.628275, 4.395839], [4.292725, 1.332225, 3.977161], [1.628275, 4.588775, 4.395839], [4.588775, 4.292725, 3.977161], [-0.29603, 0.0, 6.27975], [3.25653, 2.9605, 6.27975], [0.0, 0.0, 0.0], [2.9605, 2.9605, 0.0], [0.0, 0.0, 4.1865], [2.9605, 2.9605, 4.1865], [2.9605, 0.0, 2.09325], [0.0, 2.9605, 2.09325], [2.9605, 0.0, 6.27975], [0.0, 2.9605, 6.27975]]}, "structure_after_relaxing_A": {"symbols": ["O", "O", "O", "O", "O", "O", "O", "O", "O", "O", "O", "O", "Zr", "Zr", "Zr", "Sn", "Ba", "Ba", "Ba", "Ba"], "cell": [[5.921, 0.0, 0.0], [0.0, 5.921, 0.0], [0.000118, 0.0004, 8.370166]], "positions": [[1.478322, 1.484055, 8.370965], [4.437339, 1.47819, -0.000598], [1.483779, 4.44321, 8.370764], [4.442795, 4.437344, -0.000799], [-0.000263, 0.000588, 2.097313], [2.960697, 2.960925, 2.109063], [1.489731, 1.488256, 4.184298], [4.432996, 1.489864, 4.185621], [1.488121, 4.431536, 4.184545], [4.431386, 4.433144, 4.185868], [5.921381, -0.000188, 6.272853], [2.960421, 2.960475, 6.261103], [0.0, -0.0, 0.0], [2.9605, 2.9605, 0.0], [5.9e-05, 0.0002, 4.185083], [2.960559, 2.9607, 4.185083], [2.960913, 0.000295, 2.103868], [-0.000349, 2.961078, 2.103882], [2.960204, 0.000104, 6.266298], [0.000466, 2.960321, 6.266284]]}}, {"material": "YLuO₃", "is_an_ordered_model_of_an_alloy": false, "strains_along_the_cell_vectors_in_the_plane_percent": [2.9, 2.9], "principal_strains_in_the_plane_percent": [2.9, 2.9], "strain_along_the_growth_percent": -2.45, "mean_bonds_A": {"Lu–O": 2.231}, "warning": "The spin–orbit shift of a valence edge with Lu 4f in it is r²SCAN's, and is too large. In LaLuO₃ the DFT code gives 0.21 eV in r²SCAN, and 0.04 eV in the hybrid itself.", "mean_B_O_B_angles_degrees": {"in the plane": 137.5, "across the plane": 128.8}, "electronic_permittivity_r2scan": 4.14, "share_of_exact_exchange": 0.242, "orbitals_of_the_edges_r2scan": {"valence": {"O 2p": 0.828, "Lu 4f": 0.166}, "conduction": {"O 2s": 0.219, "O 2p": 0.013, "Lu 5s": 0.011, "Lu 6s": 0.206, "Lu 5d": 0.072, "Y 4s": 0.011, "Y 5s": 0.334, "Y 4d": 0.134}}, "gap_eV": {"r²SCAN": 4.441, "HSE06": 5.475, "dielectric-dependent hybrid": 6.121, "that hybrid with spin–orbit coupling": 6.017}, "structure_before_relaxing_A": {"symbols": ["O", "O", "O", "O", "O", "O", "O", "O", "O", "O", "O", "O", "Lu", "Lu", "Lu", "Lu", "Y", "Y", "Y", "Y"], "cell": [[5.921, 0.0, 0.0], [0.0, 5.921, 0.0], [0.0, 0.0, 7.998512]], "positions": [[1.332225, 1.628275, -0.199972], [4.292725, 1.332225, 0.199972], [1.628275, 4.588775, -0.199972], [4.588775, 4.292725, 0.199972], [0.296036, 0.0, 1.999628], [2.664464, 2.9605, 1.999628], [1.332225, 1.628275, 4.199228], [4.292725, 1.332225, 3.799284], [1.628275, 4.588775, 4.199228], [4.588775, 4.292725, 3.799284], [-0.296036, 0.0, 5.998884], [3.256536, 2.9605, 5.998884], [0.0, 0.0, 0.0], [2.9605, 2.9605, 0.0], [0.0, 0.0, 3.999256], [2.9605, 2.9605, 3.999256], [2.9605, 0.0, 1.999628], [0.0, 2.9605, 1.999628], [2.9605, 0.0, 5.998884], [0.0, 2.9605, 5.998884]]}, "structure_after_relaxing_A": {"symbols": ["O", "O", "O", "O", "O", "O", "O", "O", "O", "O", "O", "O", "Lu", "Lu", "Lu", "Lu", "Y", "Y", "Y", "Y"], "cell": [[5.921, 0.0, 0.0], [0.0, 5.921, 0.0], [0.0, 0.0, 7.937273]], "positions": [[1.033039, 1.933393, 7.429544], [3.993539, 1.027107, 0.50773], [1.927461, 4.893893, 7.429544], [4.887961, 3.987607, 0.50773], [0.82359, 0.473534, 1.984318], [2.13691, 3.434034, 1.984318], [1.033039, 1.933393, 4.476366], [3.993539, 1.027107, 3.460907], [1.927461, 4.893893, 4.476366], [4.887961, 3.987607, 3.460907], [5.09741, -0.473534, 5.952955], [3.78409, 2.486966, 5.952955], [-0.0, 0.0, -0.0], [2.9605, 2.9605, -0.0], [0.0, 0.0, 3.968637], [2.9605, 2.9605, 3.968637], [2.932375, -0.266395, 1.984318], [0.028125, 2.694105, 1.984318], [2.988625, 0.266395, 5.952955], [-0.028125, 3.226895, 5.952955]]}}], "superlattice": {"thicknesses_A": {"BaZr₀.₇₅Sn₀.₂₅O₃": 23.0, "YLuO₃": 25.8}, "atoms_held": [1, 3, 6, 8, 11, 14, 17, 20, 23, 26, 29, 31, 34, 36, 39, 42, 45, 48, 51, 53, 56, 59, 63, 66, 70, 73, 76, 79, 82, 85, 89, 92, 95, 98, 102, 105, 108, 111, 115, 118], "structure_before_relaxing_A": {"symbols": ["O", "O", "O", "O", "O", "O", "O", "O", "O", "O", "O", "O", "O", "O", "O", "O", "O", "O", "O", "O", "O", "O", "O", "O", "O", "O", "O", "O", "O", "O", "O", "O", "O", "Zr", "Zr", "Zr", "Zr", "Zr", "Zr", "Zr", "Zr", "Sn", "Sn", "Sn", "Ba", "Ba", "Ba", "Ba", "Ba", "Ba", "Ba", "Ba", "Ba", "Ba", "Ba", "O", "O", "O", "O", "O", "O", "O", "O", "O", "O", "O", "O", "O", "O", "O", "O", "O", "O", "O", "O", "O", "O", "O", "O", "O", "O", "O", "O", "O", "O", "O", "O", "O", "O", "O", "O", "O", "O", "O", "Lu", "Lu", "Lu", "Lu", "Lu", "Lu", "Lu", "Lu", "Lu", "Lu", "Lu", "Lu", "Lu", "Y", "Y", "Y", "Y", "Y", "Y", "Y", "Y", "Y", "Y", "Y", "Y", "Y"], "cell": [[5.921, 0.0, 0.0], [0.0, 5.921, 0.0], [0.000324, 0.0011, 48.814094]], "positions": [[1.478204, 1.483655, 0.000799], [1.478322, 1.484055, 8.370965], [1.47844, 1.484455, 16.741131], [4.437457, 1.47859, 8.369568], [4.437575, 1.47899, 16.739734], [1.483661, 4.44281, 0.000598], [1.483779, 4.44321, 8.370764], [1.483897, 4.44361, 16.74093], [4.442913, 4.437744, 8.369367], [4.443031, 4.438144, 16.739533], [5.920737, 0.000588, 2.097313], [5.920855, 0.000988, 10.467479], [5.920973, 0.001388, 18.837645], [2.960697, 2.960925, 2.109063], [2.960815, 2.961325, 10.479229], [2.960933, 2.961725, 18.849395], [1.489731, 1.488256, 4.184298], [1.489849, 1.488656, 12.554464], [1.489967, 1.489056, 20.92463], [4.432996, 1.489864, 4.185621], [4.433114, 1.490264, 12.555787], [4.433232, 1.490664, 20.925953], [1.488121, 4.431536, 4.184545], [1.488239, 4.431936, 12.554711], [1.488357, 4.432336, 20.924877], [4.431386, 4.433144, 4.185868], [4.431504, 4.433544, 12.556034], [4.431622, 4.433944, 20.9262], [0.000381, 5.920812, 6.272853], [0.000499, 5.921212, 14.643019], [2.960421, 2.960475, 6.261103], [2.960539, 2.960875, 14.631269], [2.960657, 2.961275, 23.001435], [0.0, 0.0, -0.0], [0.000118, 0.0004, 8.370166], [0.000236, 0.0008, 16.740332], [2.960618, 2.9609, 8.370166], [2.960736, 2.9613, 16.740332], [5.9e-05, 0.0002, 4.185083], [0.000177, 0.0006, 12.555249], [0.000295, 0.001, 20.925415], [2.960559, 2.9607, 4.185083], [2.960677, 2.9611, 12.555249], [2.960795, 2.9615, 20.925415], [2.960913, 0.000295, 2.103868], [2.961031, 0.000695, 10.474034], [2.961149, 0.001095, 18.8442], [5.920651, 2.961078, 2.103882], [5.920769, 2.961478, 10.474048], [5.920887, 2.961878, 18.844214], [2.960204, 5.921104, 6.266298], [2.960322, 0.000504, 14.636464], [0.000466, 2.960321, 6.266284], [0.000584, 2.960721, 14.63645], [0.000702, 2.961121, 23.006616], [1.033364, 1.934493, 24.494546], [1.033364, 1.934493, 32.431819], [1.033364, 1.934493, 40.369092], [3.993864, 1.028207, 25.510005], [3.993864, 1.028207, 33.447278], [3.993864, 1.028207, 41.384551], [3.993539, 1.027107, 0.50773], [1.927786, 4.894993, 24.494546], [1.927786, 4.894993, 32.431819], [1.927786, 4.894993, 40.369092], [4.888285, 3.988707, 25.510005], [4.888285, 3.988707, 33.447278], [4.888285, 3.988707, 41.384551], [4.887961, 3.987607, 0.50773], [0.823915, 0.474634, 26.986593], [0.823914, 0.474634, 34.923866], [0.823915, 0.474634, 42.861139], [2.137234, 3.435134, 26.986593], [2.137234, 3.435134, 34.923866], [2.137234, 3.435134, 42.861139], [1.033364, 1.934493, 29.478641], [1.033364, 1.934493, 37.415914], [1.033364, 1.934493, 45.353187], [3.993864, 1.028207, 28.463182], [3.993864, 1.028207, 36.400455], [3.993864, 1.028207, 44.337728], [1.927786, 4.894993, 29.478641], [1.927786, 4.894993, 37.415914], [1.927786, 4.894993, 45.353187], [4.888285, 3.988707, 28.463182], [4.888285, 3.988707, 36.400455], [4.888285, 3.988707, 44.337728], [5.097735, 5.448566, 23.017957], [5.097735, 5.448566, 30.95523], [5.097735, 5.448566, 38.892503], [5.097734, 5.448566, 46.829776], [3.784414, 2.488066, 30.95523], [3.784414, 2.488066, 38.892503], [3.784414, 2.488066, 46.829776], [0.000325, 0.0011, 25.002275], [0.000325, 0.0011, 32.939548], [0.000325, 0.0011, 40.876821], [2.960825, 2.9616, 25.002275], [2.960824, 2.9616, 32.939548], [2.960824, 2.9616, 40.876821], [2.9605, 2.9605, -0.0], [0.000325, 0.0011, 28.970912], [0.000325, 0.0011, 36.908185], [0.000325, 0.0011, 44.845458], [2.960824, 2.9616, 28.970912], [2.960824, 2.9616, 36.908185], [2.960825, 2.9616, 44.845458], [2.9327, 5.655705, 26.986593], [2.9327, 5.655705, 34.923866], [2.9327, 5.655705, 42.861139], [0.02845, 2.695205, 26.986593], [0.02845, 2.695205, 34.923866], [0.02845, 2.695205, 42.861139], [2.988949, 0.267495, 23.017957], [2.988949, 0.267495, 30.95523], [2.988949, 0.267495, 38.892503], [2.988949, 0.267495, 46.829776], [5.8932, 3.227995, 30.95523], [5.8932, 3.227995, 38.892503], [5.8932, 3.227995, 46.829776]]}, "structure_after_relaxing_A": {"symbols": ["O", "O", "O", "O", "O", "O", "O", "O", "O", "O", "O", "O", "O", "O", "O", "O", "O", "O", "O", "O", "O", "O", "O", "O", "O", "O", "O", "O", "O", "O", "O", "O", "O", "Zr", "Zr", "Zr", "Zr", "Zr", "Zr", "Zr", "Zr", "Sn", "Sn", "Sn", "Ba", "Ba", "Ba", "Ba", "Ba", "Ba", "Ba", "Ba", "Ba", "Ba", "Ba", "O", "O", "O", "O", "O", "O", "O", "O", "O", "O", "O", "O", "O", "O", "O", "O", "O", "O", "O", "O", "O", "O", "O", "O", "O", "O", "O", "O", "O", "O", "O", "O", "O", "O", "O", "O", "O", "O", "O", "Lu", "Lu", "Lu", "Lu", "Lu", "Lu", "Lu", "Lu", "Lu", "Lu", "Lu", "Lu", "Lu", "Y", "Y", "Y", "Y", "Y", "Y", "Y", "Y", "Y", "Y", "Y", "Y", "Y"], "cell": [[5.921, 0.0, 0.0], [0.0, 5.921, 0.0], [0.000324, 0.0011, 48.814094]], "positions": [[1.161822, 1.66015, -0.445878], [1.478322, 1.484055, 8.370965], [1.443969, 1.494113, 16.658459], [4.437457, 1.47859, 8.369568], [4.407885, 1.447853, 16.757092], [1.724253, 4.724938, -0.574842], [1.483779, 4.44321, 8.370764], [1.489922, 4.447751, 16.703295], [4.442913, 4.437744, 8.369367], [4.450955, 4.405004, 16.804361], [6.082927, -0.036147, 2.063014], [5.920855, 0.000988, 10.467479], [6.039655, 0.031927, 18.834509], [2.809952, 2.980423, 2.144358], [2.960815, 2.961325, 10.479229], [2.794082, 2.859998, 18.836133], [1.510608, 1.421265, 4.261452], [1.489849, 1.488656, 12.554464], [1.625109, 1.276454, 21.194084], [4.44302, 1.467905, 4.138562], [4.433114, 1.490264, 12.555787], [4.490503, 1.494035, 20.756801], [1.445786, 4.375688, 4.286159], [1.488239, 4.431936, 12.554711], [1.406549, 4.306557, 20.962802], [4.413506, 4.421035, 4.161763], [4.431504, 4.433544, 12.556034], [4.366699, 4.43482, 20.710895], [-0.041979, 5.916171, 6.274947], [0.000499, 5.921212, 14.643019], [3.000046, 2.9381, 6.266177], [2.960539, 2.960875, 14.631269], [3.207284, 2.701223, 22.903298], [-0.091397, -0.015499, -0.053539], [0.000118, 0.0004, 8.370166], [0.001798, -0.00522, 16.737966], [2.960618, 2.9609, 8.370166], [2.936509, 2.942653, 16.730924], [0.005557, -0.037896, 4.191256], [0.000177, 0.0006, 12.555249], [-0.012838, -0.034144, 20.916238], [2.945932, 2.931291, 4.194204], [2.960677, 2.9611, 12.555249], [2.961011, 2.934503, 20.889251], [2.93327, -0.049817, 2.207514], [2.961031, 0.000695, 10.474034], [2.952334, -0.021315, 18.849851], [5.927602, 2.891909, 2.179115], [5.920769, 2.961478, 10.474048], [5.892796, 2.951552, 18.798698], [2.962772, 5.90803, 6.281944], [2.960322, 0.000504, 14.636464], [-0.008147, 2.941559, 6.279305], [0.000584, 2.960721, 14.63645], [-0.015871, 3.049113, 22.896861], [0.987678, 2.040527, 24.895884], [1.033364, 1.934493, 32.431819], [0.909326, 1.990173, 40.445071], [3.980086, 1.112319, 25.164411], [3.993864, 1.028207, 33.447278], [3.866253, 0.980214, 41.219144], [4.061009, 0.976611, 0.174246], [2.019759, 5.045564, 24.430126], [1.927786, 4.894993, 32.431819], [1.812973, 4.847472, 40.295804], [4.757334, 4.205077, 25.6884], [4.888285, 3.988707, 33.447278], [4.726447, 4.088877, 41.574968], [4.934028, 3.995559, 0.112441], [0.940972, 0.443514, 27.011038], [0.823914, 0.474634, 34.923866], [0.883359, 0.495972, 42.83019], [2.168935, 3.564432, 27.024063], [2.137234, 3.435134, 34.923866], [2.119427, 3.437634, 42.874253], [1.150969, 1.963059, 29.487101], [1.033364, 1.934493, 37.415914], [1.241529, 1.863944, 45.510302], [4.24059, 1.212056, 28.156406], [3.993864, 1.028207, 36.400455], [4.246849, 1.183194, 44.08149], [2.049724, 4.960098, 29.511259], [1.927786, 4.894993, 37.415914], [2.147783, 5.005406, 45.232407], [5.03521, 4.001095, 28.60864], [4.888285, 3.988707, 36.400455], [5.112922, 3.929518, 44.549105], [5.34556, 5.852491, 22.934137], [5.124251, 5.507852, 30.950521], [5.097735, 5.448566, 38.892503], [5.171173, 5.582403, 46.797314], [3.819609, 2.483712, 30.947774], [3.784414, 2.488066, 38.892503], [3.790909, 2.502802, 46.790499], [0.112307, 0.020704, 25.040512], [0.000325, 0.0011, 32.939548], [-0.038552, 0.007128, 40.882847], [2.900502, 3.074994, 25.04508], [2.960824, 2.9616, 32.939548], [2.897047, 2.966629, 40.880904], [3.014782, 2.979158, -0.025856], [0.115789, 0.031337, 28.968136], [0.000325, 0.0011, 36.908185], [0.106094, 0.025886, 44.822162], [3.044055, 3.035973, 28.959844], [2.960824, 2.9616, 36.908185], [3.03486, 2.987183, 44.822843], [3.075113, 5.737074, 26.854385], [2.9327, 5.655705, 34.923866], [2.972805, 5.670417, 42.834369], [0.075967, 2.705453, 27.02767], [0.02845, 2.695205, 34.923866], [-0.001616, 2.689658, 42.876956], [3.179279, 0.419766, 23.080891], [2.999831, 0.294978, 31.038593], [2.988949, 0.267495, 38.892503], [2.899318, 0.346493, 46.908504], [5.913932, 3.253815, 30.912587], [5.8932, 3.227995, 38.892503], [5.884236, 3.24337, 46.834079]]}}, "run_times": ["r²SCAN relaxation of a strained layer in the DFT code, 4 runs (20 atoms): 72 to 176 s each on 16 vCPUs (Intel Xeon).", "r²SCAN bands and permittivity of a strained layer in the DFT code, 2 runs (20 atoms): 169 to 204 s each on 16 vCPUs (Intel Xeon).", "r²SCAN, HSE06, dielectric-dependent hybrid and spin–orbit levels of a strained layer in the DFT code, 2 runs (20 atoms): 188 to 419 s each on 16 vCPUs (AMD EPYC, Intel Xeon).", "r²SCAN relaxation of the superlattice (120 atoms): 824 s on 16 vCPUs (Intel Xeon)."]}